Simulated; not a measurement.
{"formula": "SrCaPd10", "space_group": "Pmmm", "property": "plasma frequency and Fermi velocity", "method": {"name": "r²SCAN", "program": "The DFT code and BoltzTraP2 26.3.1", "known_error": "In our tests on 28 metals, its plasma frequencies missed the measured ones by 13% in the median and were mostly too high, most of all in the magnets Fe and FeSn, at 1.7 and 2.6 times the measured."}, "notes": ["BoltzTraP2 interpolated the bands from 7728 irreducible k-points. The sums over the Fermi surface are at 300 K, without spin–orbit coupling. The plasma frequency is Drude's, unscreened. All electrons are taken to have one mean free path λ, which isn't calculated. Correlations that make electrons heavier are left out."], "structure": {"cell": {"a": 4.41, "b": 5.349, "c": 9.274}, "sites": [["Sr", "1a", 0, 0, 0], ["Ca", "1g", 0, 0.5, 0.5], ["Pd", "1d", 0.5, 0, 0.5], ["Pd", "1f", 0.5, 0.5, 0], ["Pd", "2q", 0, 0, 0.3379], ["Pd", "2r", 0, 0.5, 0.1726], ["Pd", "4v", 0.5, 0.2507, 0.2524]], "relaxed_in": "r²SCAN", "starting_structure": "a calculated one from the Alexandria database"}, "values": {"plasma_frequency_eV": 4.56, "rms_fermi_velocity_1e5_m_per_s": 4.08, "resistivity_times_mean_free_path_1e-16_ohm_m2": 10.5, "lowest_plasma_frequency_eV": 4.12, "highest_plasma_frequency_eV": 5.24, "resistivity_times_mean_free_path_along_best_axis_1e-16_ohm_m2": 7.27, "resistivity_times_mean_free_path_along_worst_axis_1e-16_ohm_m2": 13.8}, "ground_state": {"method": "r²SCAN", "program": "dft", "energy_above_hull_meV_per_atom": 7, "magnetic_order": "none"}, "notes_on_the_results": {"notes": ["The plasma frequency is 5.24 eV along a, 4.24 along b and 4.12 along c, with a root mean square of 4.56. On their own k-mesh, these sums have 0.87 states per eV and atom at the Fermi level.", "The resistivity times λ is 7.27 × 10⁻¹⁶ Ω m² along a, 13.1 along b and 13.8 along c, with a harmonic mean of 10.5."]}, "run_times": {"this_property": ["r²SCAN single point with band energies, 25 runs (12 atoms, 210 k-points): from 10 s (bands at 72 k-points) to 37 s (bands at 320 k-points) on 16 vCPUs (AMD EPYC), summing to 10 min.", "BoltzTraP2, band interpolation and Boltzmann transport, 5 runs (12 atoms): from 5 s (9 bands, 72 irreducible k-points) to 69 s (10 bands, 2,820 irreducible k-points) on 4 vCPUs (AMD EPYC), summing to 1.7 min.", "BoltzTraP2, band interpolation and Boltzmann transport (12 atoms, 10 bands, 7,728 irreducible k-points): 3.9 min on 32 vCPUs (Intel Xeon).", "Together these used 4.9 vCPU-hours."]}}